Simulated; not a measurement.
{"defect": "interstitial C", "place": "6.0 Å into the amorphous InGaZn₄O₇ from interface 2, amorphous InGaZn₄O₇ over amorphous HfO₂", "stack": "amorphous HfO₂ on amorphous InGaZn₄O₇", "series": ["interstitial C in a stack of amorphous HfO₂ on amorphous InGaZn₄O₇, by its depth at interface 2, amorphous InGaZn₄O₇ over amorphous HfO₂"], "model": "The clean cell has 263 atoms and is 11.0 × 11.0 Å in the plane. It repeats 14 Å of amorphous InGaZn₄O₇ and 12 Å of amorphous HfO₂, with no vacuum. The periodic stack has 14 Å of amorphous InGaZn₄O₇ and 12 Å of amorphous HfO₂, with two abrupt interfaces and no hydrogen. Both glasses were melted and quenched together, with walls to keep their cations from mixing, on the learned potential NEP89, and then annealed on the learned potential PET-MAD, while a restraint kept the layers from polarising along the normal. This one was chosen from 10 that r²SCAN relaxed, by their energies, gaps, built-in fields and odd coordinations. r²SCAN aged it by keeping whichever of 560 local disturbances lowered it, and relaxed its atoms and its period at a fixed area. It is one model of many possible local structures.", "method": "Plane-wave PAW DFT in our DFT code, with waves that fade out about a cutoff of 510 eV and end at 561, the one k-point (¼, ¼, ¼) and 0.01 eV of Gaussian smearing. The meta-GGA r²SCAN and the screened hybrid HSE06 each relaxed all the atoms, at a fixed lattice. The learned potential PET-MAD, which knows no charge, relaxed 131 starts near this site and proposed 32 forms. Rough neutral single points, and then the relaxed states' orbitals, suggested which charges could be stable with the Fermi level between about -0.2 and 2.7 eV on HSE06's scale below. No charge past ±4 was tried, nor past ±2 in a cell that differs from the clean one only by an O atom or an added H. r²SCAN relaxed the likeliest forms, and some that were built by rule, with the charge +4, +3, +2, +1 or 0. In each charge that it held, it also relaxed any new form among the lowest two that another learned potential found from those forms and 32 or more distortions. That search had two rounds, whose starts and forms are counted together, repeats included. The second had more and other distortions, and handed up to twice as many forms to r²SCAN. In the end each charge's Gaussian was moved across the layers from the defect's centre, by its fitted dipole over that charge and by 4 Å at most. The dipole was fitted again there, and that correction is the one used unless it gave a lower energy. The forms were then ranked again. HSE06 relaxed the lowest of them and further starts, with the charge +4. Each charge's lowest state was then solved again, in every functional, with a free spin and a search for lower electronic states. A charge counts only if it stays at the defect. Its periodic images are removed by this study's own solution of Komsa and Pasquarello's model, with a Gaussian charge and a fitted dipole between layers of calculated permittivity, lined up at the far atoms. As a check, HSE06 relaxed each state again in a cell of twice the area, without that search. A layer's band edges are calculated apart, in the same functional on a k-mesh, and lined up by the potential at its inner atoms. They are the bulk material's, and lack a thin layer's confinement, though a monolayer's are those of the lone sheet. A crystal's have r²SCAN's shift from spin–orbit coupling, which nothing else has, and a glass's lie in the tails of its bands. No energy has vibrations or temperature.", "known_errors": "Against 10 measured levels of dangling bonds at Si and SiC under SiO₂, HSE06 was 0.58 eV off on average (28% of the gap). That failed our check, as it did no better between like cases than predicting no change. On Si its +1/0 levels were on average 0.31 eV too low (28%), and its 0/−1 levels 0.13 eV too high (12%). On SiC those of a C adatom over a second-layer C, which may not be the measured centre, were 2.01 eV too high (62%). Against 46 measured levels of main-group defects in bulk crystals, placed in the middle of such stacks' channels, HSE06 gave a value for 43, and was 0.13 eV off on average (7% of the gap). That missed our marks, but beat predicting no change between like cases. Against 24 measured levels of transition metals placed likewise, HSE06 was 0.18 eV off on average (13% of the gap). That passed our check. Against 9 measured levels in insulators, which are less surely assigned, HSE06 gave a value for 7, and was 0.54 eV off on average (8% of the insulator's calculated gap), mostly too low. That missed our marks, but beat predicting no change between like cases. Against 36 measured valence offsets at insulators, HSE06 was 0.73 eV off on average (36% of their size), mostly too low. That missed our marks, but beat predicting no change between like cases. HSE06's isotropic hyperfine couplings were a median of 22% from 9 measured ones. That missed our marks, but beat predicting no change between like cases. A 4×4 k-mesh moved r²SCAN's formation energies of seven defects by up to 0.03 eV (about 1%) in a stack on Si that is 12 Å wide, and a Si vacancy's by 0.18 eV (about 5%) in one of 11 Å. The search for forms had one round unless the method says two, and it can miss a lower one, above all in a glass. After one round, a harder search put some charge over 0.1 eV lower in r²SCAN in 18 of 70 random defects, by 0.55 eV on average (19% of those formation energies) and up to 1.3. After two, a third round did so in 8 of 50 others, by 0.47 eV on average (23% of those formation energies) and up to 1.0. A state with fewer than two unpaired electrons had our DFT code's light search for lower electronic states, and its standard one lowered none of 180 such states. In 139 defects, VASP's r²SCAN levels on the same structures differed by 0.02 eV on average (0.8% of the first layer's HSE06 gap).", "notes": ["In HSE06 these atoms have left their sites in the clean stack, by up to 1.9 Å: in charge +4, Zn43 and Zn45. The energies and levels of such a charge include that rearrangement.", "In HSE06's charge +4 the stack has rebonded well beyond the defect, and an atom over 5 Å away has moved by over 1 Å. Its energy and levels include that rearrangement.", "A cell of twice the area moves HSE06's energy of charge +4 by +0.24 eV, so the values aren't converged to better than that.", "Other charges were tried only in r²SCAN, which gave none that HSE06 took up. This cell can't show a shallow level."], "conventions": "Edges, levels and orbitals count from each functional's own valence edge of amorphous InGaZn₄O₇, where that layer comes nearest to the defect. A formation energy has the Fermi level there, and exchanges atoms with graphite. A solid element has its r²SCAN structure, a dense k-mesh, and no spin unless it's Cr, Mn, Fe, Co or Ni. Atoms keep their numbers in the clean stack. The near atoms' places count from the defect's centre, with z across the layers. Each is at its periodic image nearest that, so a bond may cross the cell's edge. An IAO charge is an atom's charge in our DFT code's intrinsic atomic orbitals.", "band_edges_eV": {"HSE06": {"amorphous InGaZn₄O₇": {"valence": 0.0, "conduction": 2.47}, "amorphous HfO₂": {"valence": -0.03, "conduction": 5.52}}, "HISS": {"amorphous InGaZn₄O₇": {"valence": 0.0, "conduction": 3.4}, "amorphous HfO₂": {"valence": -0.05, "conduction": 6.31}}, "TASK": {"amorphous InGaZn₄O₇": {"valence": 0.0, "conduction": 2.25}, "amorphous HfO₂": {"valence": -0.21, "conduction": 5.11}}, "r²SCAN": {"amorphous InGaZn₄O₇": {"valence": 0.0, "conduction": 1.32}, "amorphous HfO₂": {"valence": -0.14, "conduction": 4.31}}}, "lowest held charges as the Fermi level rises through the gap of amorphous InGaZn₄O₇": {"HSE06": ["+4"], "HISS": ["+4"], "TASK": ["+4"], "r²SCAN": ["+4"]}, "charge_states": [{"charge": "+4", "formation_energy_eV": {"HSE06": -8.72, "HISS": -10.77, "r²SCAN": -4.82}, "in_HSE06": {"net_spin_moment_mu_B": 0, "atoms": [{"atom": "C264", "bonds_angstrom": {"O79": 1.253, "O110": 1.294, "O93": 1.306}, "bond_angles_degrees": [118.7, 120.2, 121.1], "iao_charge": 0.74}, {"atom": "Ga1", "bonds_angstrom": {"O198": 1.803, "O204": 1.835, "O221": 1.882, "O93": 1.918}, "bond_angles_degrees": [90.4, 103.1, 108.7, 113.8, 116.0, 122.7], "iao_charge": 1.08, "iao_charge_in_the_clean_stack": 1.02}, {"atom": "O79", "bonds_angstrom": {"C264": 1.253, "Ga4": 2.169}, "bond_angles_degrees": [146.6], "iao_charge": -0.57, "iao_charge_in_the_clean_stack": -0.98}, {"atom": "In13", "bonds_angstrom": {"O121": 2.062, "O128": 2.136, "O223": 2.141, "O73": 2.163, "O103": 2.18}, "iao_charge": 1.09, "iao_charge_in_the_clean_stack": 1.08}, {"atom": "O208", "bonds_angstrom": {"Zn60": 1.953, "Zn25": 1.967, "Zn43": 1.997, "In19": 2.297}, "bond_angles_degrees": [89.7, 90.5, 107.5, 107.9, 123.7, 135.3], "iao_charge": -1.21, "iao_charge_in_the_clean_stack": -1.1}, {"atom": "Zn24", "bonds_angstrom": {"O84": 1.962, "O129": 1.964, "O236": 2.018, "O78": 2.164}, "bond_angles_degrees": [85.3, 85.9, 98.1, 98.1, 116.2, 145.7], "iao_charge": 1.5, "iao_charge_in_the_clean_stack": 1.5}, {"atom": "O68", "bonds_angstrom": {"Zn36": 1.958, "Zn29": 2.003, "In20": 2.059}, "bond_angles_degrees": [91.3, 102.5, 124.6], "iao_charge": -1.17, "iao_charge_in_the_clean_stack": -1.2}, {"atom": "Zn25", "bonds_angstrom": {"O208": 1.967, "O246": 1.988, "O103": 1.993, "O87": 2.086}, "bond_angles_degrees": [84.1, 90.0, 91.5, 97.4, 117.8, 172.5], "iao_charge": 1.5, "iao_charge_in_the_clean_stack": 1.5}], "new_bonds_angstrom": {"Ga1–O198": 1.8, "Ga3–O67": 2.05, "Zn24–O78": 2.16, "Zn38–O209": 2.01, "Zn43–O74": 2.13, "Zn43–O208": 2.0, "Zn45–O108": 2.11, "Zn45–O255": 1.97, "Zn52–O126": 2.1, "Zn64–O97": 2.29, "O79–C264": 1.25, "O93–C264": 1.31, "O110–C264": 1.29}, "broken_bonds_angstrom": {"Ga1–O79": 3.46, "In13–O208": 3.0, "Zn24–O68": 2.71, "Zn25–O110": 2.9, "Zn38–O93": 3.92, "Zn43–O79": 3.48, "Zn43–O110": 3.04, "Zn45–O198": 4.31, "Zn45–O249": 2.74, "Zn48–O106": 2.52, "Zn52–O93": 2.92, "Zn54–O255": 2.55, "Hf147–O229": 2.9}, "largest_move_of_a_host_atom_angstrom": {"within 5 Å": 1.91, "beyond": 1.8}, "included_correction_for_periodic_images_eV": 0.57, "near_atoms_angstrom": {"C264": [0.0, 0.0, 0.0], "O79": [-0.34, 0.2, 1.19], "O110": [0.52, -1.14, -0.31], "O93": [-0.16, 0.92, -0.91], "O204": [-2.14, -0.81, -1.34], "Ga3": [-0.77, -2.14, -1.38], "Ga1": [-1.83, 0.93, -1.85], "O235": [2.24, 1.88, 0.28], "Zn56": [0.63, 3.0, 0.72], "Zn43": [3.11, 0.07, 0.74], "Zn59": [0.63, -0.65, 3.15], "Ga4": [-1.45, 1.46, 2.57], "O193": [0.03, -1.34, -3.01], "Zn47": [-2.29, -1.6, 1.76], "O106": [-1.23, 2.83, 1.27], "O67": [-1.7, -3.01, 0.22], "O140": [2.49, -0.67, 2.4], "O221": [-2.95, 2.23, -1.07], "Zn25": [2.61, -3.06, 0.3], "O208": [3.87, -1.6, -0.05], "O198": [-1.94, 0.86, -3.65], "Zn60": [4.02, -0.69, -1.78], "O246": [1.29, -4.43, 0.89], "O103": [3.02, -4.15, -1.31], "O73": [-4.04, -2.69, -2.3], "O87": [3.59, -3.55, 2.08], "In20": [-0.75, -3.53, 4.48], "O223": [4.34, -1.96, -3.24], "In19": [5.36, -2.48, 1.46], "In13": [5.01, -3.58, -2.0], "O128": [-5.11, -4.04, -0.11], "O121": [4.6, -5.08, -3.36], "O68": [-1.66, -4.58, 6.0], "Zn36": [-1.28, 4.56, 6.45], "O129": [-2.75, -1.89, 7.8], "Zn29": [-0.68, -3.94, 7.62], "O84": [-4.62, -4.45, 5.79], "Zn24": [-3.78, -3.48, 7.27], "O78": [5.48, -2.37, 7.94], "O236": [-4.24, -4.77, 8.75]}}, "change of HSE06's formation energy in a cell of twice the area, eV": 0.24, "higher_forms_without_the_electronic_search": {"r²SCAN": [{"eV_higher": 0.28, "net_spin_moment_mu_B": 0, "new_bonds_angstrom": {"Ga1–O189": 1.96, "Ga1–O198": 1.81, "In17–O99": 2.37, "Zn38–O209": 1.93, "Zn45–O108": 2.12, "Zn45–O255": 1.91, "O79–C264": 1.25, "O93–C264": 1.29, "Hf151–O231": 2.45, "Hf171–O227": 2.38, "Hf180–O214": 2.59, "O204–C264": 1.31}, "broken_bonds_angstrom": {"Ga1–O79": 3.7, "Ga3–O204": 3.1, "Ga4–O79": 2.8, "Zn23–O189": 2.57, "Zn38–O93": 3.57, "Zn45–O198": 3.96, "Zn45–O249": 3.05, "Zn48–O106": 2.78, "Zn52–O93": 2.73, "Zn54–O206": 2.72, "O94–Hf178": 3.22, "Hf147–O255": 2.98}}, {"eV_higher": 1.59, "net_spin_moment_mu_B": 0, "new_bonds_angstrom": {"Ga1–O198": 1.92, "Zn38–O209": 2.08, "Zn43–O208": 2.02, "Zn47–O118": 2.13, "Zn66–O73": 2.27, "O67–C264": 1.29, "O79–C264": 1.24, "O110–C264": 1.35, "Hf171–O202": 2.77}, "broken_bonds_angstrom": {"Ga1–O79": 4.02, "Ga3–O67": 2.7, "In13–O208": 2.92, "Zn25–O110": 2.69, "Zn41–O73": 2.97, "Zn43–O79": 2.84, "Zn43–O110": 2.38, "Zn47–O102": 2.61, "Zn48–O106": 2.96, "Zn66–O67": 3.43, "O119–Hf171": 3.12, "Hf147–O229": 2.91}}, {"eV_higher": 2.09, "net_spin_moment_mu_B": 0, "new_bonds_angstrom": {"Ga1–O198": 1.93, "Zn38–O209": 2.02, "Zn43–O74": 2.08, "Zn43–O208": 2.0, "Zn47–O118": 2.22, "Zn51–O93": 2.15, "Zn59–O122": 2.23, "O79–C264": 1.15, "O110–C264": 1.17}, "broken_bonds_angstrom": {"Ga1–O79": 3.51, "Ga3–O110": 2.33, "Ga4–O79": 2.52, "In13–O208": 2.96, "Zn25–O110": 2.59, "Zn38–O93": 2.8, "Zn43–O79": 3.47, "Zn43–O110": 2.95, "Zn47–O67": 2.7, "Zn48–O106": 2.8, "O119–Hf171": 3.05, "Hf147–O229": 2.9, "Hf164–O233": 2.87}}]}}], "charges_tried_and_not_held": {"r²SCAN": {"+1": "an electron lay in the stack's own empty states, wholly or in part", "0": "an electron lay in the stack's own empty states, wholly or in part"}}, "agreement_of_the_functionals": {"formation_energies_of_one_sign": "1 of 1"}, "run_times": ["r²SCAN relaxation in our DFT code (263 atoms): 108 s on 16 vCPUs (AMD EPYC).", "search of the defect's forms with the learned potential PET-MAD, 2 runs (264 atoms): 484 to 1,190 s each on 16 vCPUs (Intel Xeon).", "r²SCAN single point with a search for lower states in our DFT code (263 atoms): 173 s on 32 vCPUs (AMD EPYC).", "r²SCAN rough single points on the proposed forms in our DFT code, 8 runs (264 atoms): 275 to 337 s each on 16 vCPUs (AMD EPYC 9755, Intel Xeon 6975P-C).", "r²SCAN relaxation in our DFT code, 26 runs (263 to 264 atoms): 15 to 50 s each on one H100.", "relaxations with a learned potential, and not DFT, 4 runs (264 atoms): 7 to 26 s each on one shared H100.", "r²SCAN single point with a search for lower states in our DFT code, 4 runs (264 atoms): 18 to 25 s each on one H100.", "HSE06 relaxation in our DFT code, 2 runs (263 to 526 atoms): 42 to 44 s each on one H200.", "HSE06 single point with a search for lower states in our DFT code (263 atoms): 1,211 s on 32 vCPUs (AMD EPYC).", "HSE06 relaxation in our DFT code, 2 runs (264 to 527 atoms): 29 to 87 s each on one H100.", "HSE06 single point with a search for lower states in our DFT code (264 atoms): 63 s on one H100.", "HISS single point with a search for lower states in our DFT code (264 atoms): 86 s on one H100.", "HISS single point with a search for lower states in our DFT code (263 atoms): 1,617 s on 32 vCPUs (AMD EPYC).", "TASK single point with a search for lower states in our DFT code (264 atoms): 22 s on one H100.", "TASK single point with a search for lower states in our DFT code (263 atoms): 174 s on 32 vCPUs (AMD EPYC)."]}